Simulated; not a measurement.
{"formula": "CaLaFeVO6", "space_group": "Pc", "property": "magnetic ordering temperature, exchange couplings and magnons", "method": {"name": "r²SCAN linear response, with a classical Monte Carlo", "program": "The DFT code and UppASD 6.0.2"}, "notes": ["These values belong to the calculated collinear order, which may well not be the real one, and another order would have others.", "The spins are turned slightly, with all the electrons free to relax, and the energy is mapped on E = −Σ J e·e over pairs of unit vectors, so a positive J favours parallel spins.", "The response leaves out the U with which the crystal was relaxed.", "The model leaves out anisotropy, which can hold a collinear order against a small gain.", "The Curie–Weiss temperature is much rougher than an ordering temperature, and can have the wrong sign where couplings compete.", "A coupling's neighbours are the number of such pairs that an atom of its first site has, on average.", "An element's sites are numbered as they come in the structure.", "The remaining notes are on the crystal's structure and ground state.", "In our tests on oxides, the gap in r²SCAN with a U missed measured ones by 0.5 eV on average, and was about as often too wide as too narrow.", "r²SCAN+U can choose the wrong magnetic order, or give one to a crystal that really has none."], "caution": "Some of these results are doubtful; see the notes after them.", "values": {"neel_temperature_K": null, "mean_field_temperature_K": null, "curie_weiss_temperature_K": -105, "model_keeps_the_order": false, "magnon_bandwidth_meV": null, "mean_spins_with_what_they_induce_μB": {"Fe": 4.77, "V": 0.85}, "chief_couplings": [{"pair": "Fe–V", "distance_Å": 3.79, "neighbours": 1, "spins": "parallel", "J_meV": 5.6}, {"pair": "Fe–V", "distance_Å": 3.82, "neighbours": 1, "spins": "parallel", "J_meV": 3.7}, {"pair": "Fe–V", "distance_Å": 3.89, "neighbours": 4, "spins": "opposed", "J_meV": -9.3}, {"pair": "Fe–Fe", "distance_Å": 5.45, "neighbours": 2, "spins": "opposed", "J_meV": -1.1}, {"pair": "Fe–Fe", "distance_Å": 5.45, "neighbours": 6, "spins": "opposed", "J_meV": -0.5}, {"pair": "Fe–Fe", "distance_Å": 5.54, "neighbours": 2, "spins": "parallel", "J_meV": 1.6}, {"pair": "Fe–Fe", "distance_Å": 7.61, "neighbours": 2, "spins": "parallel", "J_meV": -3.9}, {"pair": "Fe–Fe", "distance_Å": 7.79, "neighbours": 4, "spins": "parallel", "J_meV": -2.8}]}, "structure": {"cell": {"a": 5.472, "b": 5.54, "c": 9.368, "beta": 125.65}, "sites": [["Ca", "2a", 0, 0.2072, 0], ["La", "2a", 0.4787, 0.2789, 0.4996], ["Fe", "2a", 0.2374, 0.251, 0.7507], ["V", "2a", 0.7361, 0.2498, 0.2486], ["O", "2a", 0.0558, 0.033, 0.2877], ["O", "2a", 0.4122, 0.4581, 0.2092], ["O", "2a", 0.486, 0.0302, 0.7132], ["O", "2a", 0.5791, 0.2627, 0.0114], ["O", "2a", 0.9118, 0.2327, 0.4902], ["O", "2a", 0.9905, 0.4652, 0.793]], "relaxed_in": "r²SCAN+U (U = 2.5 eV on Fe and 1 eV on V)", "starting_structure": "a calculated one from the Materials Project"}, "ground_state": {"method": "r²SCAN+U", "program": "dft", "energy_above_hull_meV_per_atom": 18, "magnetic_order": "antiferromagnetic"}, "notes_on_the_results": {"notes": ["In this calculation it is an insulator, with a gap of 0.39 eV. That is judged on a k-mesh, between whose points so narrow a gap may close. The moment on O6 (0.10 μB) counts as induced, and not as a spin. Induced moments are by Hirshfeld's partitioning.", "All of one atom's couplings add up to: Fe +39.5, V +43.2 meV. In such a sum each counts as positive where it favours this order. The model fades them out between 7 and 14 Å, and each sum is of the faded ones, though the chief couplings are given whole. In the model, parallel spins lie 39 meV per spin above this order, with the structure held.", "Cooled in UppASD, the model ends in a spiral or canted state, 0.27 meV per spin below this order. That gain is 1.3% of the cooled state's energy. In that state the Fe–V pairs at 3.79 Å that are parallel in this order have a mean cosine of +0.73, and the Fe–Fe pairs at 7.61 Å that are parallel in this order have a mean cosine of 0.00.", "In a classical Monte Carlo (UppASD) the cooled state orders at 89 K, against 162 K in mean field. Since that state isn't the collinear order that was calculated, neither of its temperatures is given as a value.", "The response is on a k-mesh of 108 points, with a smearing of 0.05 eV.", "With the same couplings, quantum spins that all had one S would have mean-field and Curie–Weiss temperatures (S + 1)/S times as large as these classical ones. But the model's moments differ in size, and if the real spins do too, no such factor holds.", "For Cr, Mn, Fe and Ni, r²SCAN's couplings are usually too strong (judging by Alaei et al., arXiv:2504.15764). Classical spins order too low, which partly hides that in the temperature.", "The remaining notes are on the crystal's structure and ground state.", "One compound that might be among its lowest competing phases, Ca₃Fe₂V₃O₁₂ (structure by analogy, space group Ia-3d, with 80 atoms in its primitive cell), went uncalculated, so the energy above the hull may be too low.", "The lowest calculated mixture of competing phases rests on the fitted energy of Fe, with which that metal's compounds are usually off by 0.1 eV for each of its atoms, and seldom by over 0.3. Alloys and other metal-rich compounds of Fe are left out in r²SCAN+U, and one of them might lower the mixture."]}, "run_times": {"this_property": ["r²SCAN single point (20 atoms, 72 k-points, spin-polarised, light settings): 29 s on 16 vCPUs (AMD EPYC).", "r²SCAN single point with exchange couplings (20 atoms, 108 k-points, spin-polarised): 11 min on 16 vCPUs (Intel Xeon).", "UppASD, classical Heisenberg Monte Carlo temperature scan with the model's ground state (4 spins and 396 couplings per cell, supercells of some thousands of spins): 3.3 min on 2 vCPUs (AMD EPYC).", "Together these used 3.1 vCPU-hours."]}}